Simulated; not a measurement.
{"material": "LaMgCu2", "space_group": "P6_3/mmc (194)", "method": "Plane-wave PAW DFT in our DFT code, on a perfect, fully ordered crystal, which may really be disordered, or stable only at another pressure or temperature. The main method, r²SCAN, relaxed it at 0 K within its space group, and searched its primitive cell for a lower electronic or magnetic state. Its Fermi surface is in r²SCAN, PBEsol, LAK (the meta-GGA of Lebeda, Aschebrock and Kümmel), HSE06 and r²SCAN with spin–orbit coupling, all from that structure and any moments, with no further search. Spin–orbit coupling is left out unless it's named. The interpolated bands were cut into sheets at a row of energies, for a thermal mean at 295 K, and Chambers's formula was summed over the electrons' semiclassical orbits on them, without magnetic breakdown. Except in any section on phonons, the scattering isn't calculated. Every state is assumed to have either the same mean free path λ or the same relaxation time, whose size then cancels from the weak-field Hall coefficient. In r²SCAN with spin–orbit coupling the sheets are the program's coarser ones, since the run with the usual ones failed. The Hall tensors for assumed scattering in r²SCAN with spin–orbit coupling, at 295 K, and any bands' parts of them, come instead from further runs, in which our own code summed the weak-field limit of Chambers's formula over the sheets' triangles, with no orbits. Those sheets were cut at the usual accuracy.", "definitions": "The Hall tensor R is that of E = (R B) × J, and is negative for electrons. Its mean is a third of its trace. The Hall density is 1/|eR|, from that mean, and counts the carriers only for a single round pocket. ρλ is the resistivity times an equal path, and its mean is that of the mean conductivity. The Hall mobility is the size of the mean R over the mean resistivity, so in an anisotropic metal it mixes directions. It's left out where the anisotropy is extreme, or puts it above the mobility for every choice of axes. The ballistic conductance is per area of the named plane. x lies along a, y in the plane of a and b, and z at right angles to both.", "tests": "Our tests, as shares of a Hall tensor's largest component (or of 0.5e-10 m³/C, if that is more), for assumed scattering: in the main method, finer meshes and sheets moved about 4,000 metals' tensors at 0 K by a median 0.3%, about one in 100 by over 10%, and the worst by 56%. Our own sum over the triangles stands in for the orbits where the usual sheets failed, where ρλ differs over tenfold between directions, or where the tensors at 0 and 295 K lie very far apart. In PBEsol, VASP with BoltzTraP2 repeated 131 cells of up to 8 atoms within a median 2.5% for equal paths and 5% for equal times, though a tenth were over about 20% off, and the worst 73%. The finer settings moved the mean transverse magnetoresistance at 100 T nm by a median 0.3% of itself and up to 20%, where it's over 0.001%. HSE06's k-mesh is twice as coarse as the others', and neither it nor the phonons' meshes were tested.", "lab_check": "Our Hall coefficients missed their lab check, which was fixed beforehand for equal paths. In 15 nonmagnetic compounds at room temperature, two of them silicides and none an aluminide, the main method's differed from the measured ones by a median 59%, with one sign wrong, and 5 of 14 elements' signs were wrong too. For equal times the compounds' differed by 57%, with no sign wrong. With the phonons' own scattering they differed by 39%, with no sign wrong, in the 14 that gave a value. Most of the measurements are of films or were read off figures, and three doubtful ones were left out. Other studies of three of our worst misses, which we looked for only afterwards, differ from those used by up to tenfold and lie nearer to ours, so these figures may overstate our errors up to twofold.", "doubts": ["Some of these results are doubtful; see the notes after them."], "with_the_phonons'_scattering": "Its phonons weren't calculated, so its stability is unchecked too.", "Hall_coefficient_at_295_K_for_assumed_scattering_1e-10_m3_C": {"r²SCAN": {"equal_mean_free_paths": {"field along a": 2.33, "field along c": 0.474, "mean": 1.71}, "equal_relaxation_times": {"field along a": 2.05, "field along c": 1.44, "mean": 1.85}}, "PBEsol": {"equal_mean_free_paths": {"field along a": 2.42, "field along c": 0.828, "mean": 1.89}, "equal_relaxation_times": {"field along a": 2.07, "field along c": 1.26, "mean": 1.8}}, "LAK": {"equal_mean_free_paths": {"field along a": 2.18, "field along c": 0.015, "mean": 1.46}, "equal_relaxation_times": {"field along a": 1.98, "field along c": 1.49, "mean": 1.82}}, "HSE06": {"equal_mean_free_paths": {"field along a": 2.37, "field along c": -0.67, "mean": 1.36}, "equal_relaxation_times": {"field along a": 1.96, "field along c": 1.22, "mean": 1.72}}, "r²SCAN with spin–orbit coupling": {"equal_mean_free_paths": {"field along a": 2.25, "field along c": 0.599, "mean": 1.7}, "equal_relaxation_times": {"field along a": 2.06, "field along c": 1.53, "mean": 1.88}}}, "its_mean_for_equal_paths": {"sign": "All 5 methods with a value have it positive, though they share that assumption.", "range_across_methods_1e-10_m3_C": 0.53, "as_percent_of_their_mean_size": 33.0}, "from_that_mean": {"r²SCAN": {"sign": "as of holes", "Hall_density_1e22_per_cm3": 3.65, "Hall_density_per_atom": 0.761, "Hall_mobility_for_each_nm_of_path_cm2_V_s": 1.32}, "PBEsol": {"sign": "as of holes", "Hall_density_1e22_per_cm3": 3.3, "Hall_density_per_atom": 0.69, "Hall_mobility_for_each_nm_of_path_cm2_V_s": 1.49}, "LAK": {"sign": "as of holes", "Hall_density_1e22_per_cm3": 4.29, "Hall_density_per_atom": 0.895, "Hall_mobility_for_each_nm_of_path_cm2_V_s": 1.1}, "HSE06": {"sign": "as of holes", "Hall_density_1e22_per_cm3": 4.59, "Hall_density_per_atom": 0.96, "Hall_mobility_for_each_nm_of_path_cm2_V_s": 1.04}, "r²SCAN with spin–orbit coupling": {"sign": "as of holes", "Hall_density_1e22_per_cm3": 3.67, "Hall_density_per_atom": 0.767, "Hall_mobility_for_each_nm_of_path_cm2_V_s": 1.3}}, "by_band_in_r²SCAN_for_equal_paths": {"about": "The bands near the Fermi level, upwards in energy, but for those with next to no part. Two that a screw axis sticks together on a face of the zone count as one.", "bands": [{"percent_of_the_conductivity": 14.6, "part_of_the_mean_Hall_coefficient_1e-10_m3_C": 0.498}, {"percent_of_the_conductivity": 85.4, "part_of_the_mean_Hall_coefficient_1e-10_m3_C": 1.23}, {"percent_of_the_conductivity": 0.0, "part_of_the_mean_Hall_coefficient_1e-10_m3_C": -0.01}]}, "magnetoresistance": {"about": "The rise of the resistivity in a field, in % and to no finer than 0.001, for equal paths. It depends only on the field times the path. A mean is over fields and currents along x, y and z. These values have no lab check.", "transverse_mean": {"r²SCAN": {"100 T nm": 1.1, "1000 T nm": 30.0}, "PBEsol": {"100 T nm": 1.1, "1000 T nm": 30.0}, "LAK": {"100 T nm": 1.2, "1000 T nm": 31.0}, "HSE06": {"100 T nm": 1.2, "1000 T nm": 31.0}, "r²SCAN with spin–orbit coupling": {"100 T nm": 1.8, "1000 T nm": 46.0}}, "longitudinal_mean": {"r²SCAN": {"100 T nm": 0.47, "1000 T nm": 11.0}, "PBEsol": {"100 T nm": 0.41, "1000 T nm": 9.7}, "LAK": {"100 T nm": 0.55, "1000 T nm": 13.0}, "HSE06": {"100 T nm": 0.51, "1000 T nm": 12.0}, "r²SCAN with spin–orbit coupling": {"100 T nm": 0.45, "1000 T nm": 9.5}}, "in_r²SCAN_at_100_T_nm": {"field along x": {"current along x": 0.4, "current along y": 0.71, "current along z": 0.95}, "field along y": {"current along x": 0.71, "current along y": 0.4, "current along z": 0.95}, "field along z": {"current along x": 1.8, "current along y": 1.8, "current along z": 0.6}}}, "Fermi_surface": {"r²SCAN": {"rho_lambda_1e-16_ohm_m2": {"along a": 10.6, "along c": 23.9, "mean": 13.0}, "mean_speed_1e5_m_s": 5.02, "ballistic_conductance_1e15_S_m2": {"(0001)": 0.372, "(10-10)": 0.651, "(11-20)": 0.654, "(10-11)": 0.625}}, "PBEsol": {"rho_lambda_1e-16_ohm_m2": {"along a": 10.3, "along c": 23.3, "mean": 12.7}, "mean_speed_1e5_m_s": 4.72, "ballistic_conductance_1e15_S_m2": {"(0001)": 0.382, "(10-10)": 0.667, "(11-20)": 0.668, "(10-11)": 0.64}}, "LAK": {"rho_lambda_1e-16_ohm_m2": {"along a": 10.7, "along c": 24.8, "mean": 13.2}, "mean_speed_1e5_m_s": 5.11, "ballistic_conductance_1e15_S_m2": {"(0001)": 0.359, "(10-10)": 0.64, "(11-20)": 0.645, "(10-11)": 0.615}}, "HSE06": {"rho_lambda_1e-16_ohm_m2": {"along a": 10.5, "along c": 25.0, "mean": 13.0}, "mean_speed_1e5_m_s": 5.66, "ballistic_conductance_1e15_S_m2": {"(0001)": 0.36, "(10-10)": 0.65, "(11-20)": 0.654, "(10-11)": 0.624}}, "r²SCAN with spin–orbit coupling": {"rho_lambda_1e-16_ohm_m2": {"along a": 10.7, "along c": 24.2, "mean": 13.1}, "mean_speed_1e5_m_s": 4.96, "ballistic_conductance_1e15_S_m2": {"(0001)": 0.366, "(10-10)": 0.645, "(11-20)": 0.648, "(10-11)": 0.619}}}, "at_0_K": {"Hall_coefficient_1e-10_m3_C": {"r²SCAN": {"equal_mean_free_paths": {"field along a": 2.25, "field along c": -1.01, "mean": 1.16}, "equal_relaxation_times": {"field along a": 2.21, "field along c": 1.19, "mean": 1.87}}}, "largest_change_of_a_component_with_finer_meshes_and_sheets_in_r²SCAN": {"equal_mean_free_paths": {"1e-10_m3_C": 0.005, "percent_of_the_largest_component": 0.2}, "equal_relaxation_times": {"1e-10_m3_C": 0.009, "percent_of_the_largest_component": 0.4}}}, "copper_calculated_likewise": {"Hall_coefficient_at_295_K_1e-10_m3_C": {"with_the_phonons'_scattering": {"r²SCAN": -0.399, "PBEsol": -0.389, "RPBE": -0.477}, "equal_mean_free_paths": {"r²SCAN": -0.357, "PBEsol": -0.358, "LAK": -0.35, "HSE06": -0.375}, "equal_relaxation_times": {"r²SCAN": -0.452, "PBEsol": -0.453, "LAK": -0.444, "HSE06": -0.472}}, "transverse_magnetoresistance_at_100_T_nm_percent": {"r²SCAN": 0.027, "PBEsol": 0.027, "LAK": 0.027, "HSE06": 0.028}}, "structure_in_r²SCAN": {"conventional_cell": {"lengths_A": [4.5501, 4.5501, 9.3208], "angles_deg": [90.0, 90.0, 120.0]}, "primitive_vectors_A": [[4.5501, 0.0, 0.0], [-2.275, 3.9405, 0.0], [0.0, 0.0, 9.3208]], "fractional_sites": [["La", 0.3333, 0.6667, 0.25], ["La", 0.6667, 0.3333, 0.75], ["Mg", 0.0, 0.0, 0.0], ["Mg", 0.0, 0.0, 0.5], ["Cu", 0.3333, 0.6667, 0.5595], ["Cu", 0.6667, 0.3333, 0.0595], ["Cu", 0.6667, 0.3333, 0.4405], ["Cu", 0.3333, 0.6667, 0.9405]]}, "notes_on_the_results": {"doubts": ["In HSE06 the program warned of a possible lower state, with a gap or unpaired spins, though true metals can get that warning too. None was searched for.", "In r²SCAN its ρλ differs 2.3-fold between directions, so a polycrystal's Hall coefficient can lie far from this mean."]}, "run_times": ["r²SCAN relaxation of the crystal, with a search for lower electronic states, in our DFT code (8 atoms): 1,041 s on 32 vCPUs (Intel Xeon).", "r²SCAN Fermi sheets at 295 K, with their orbits in a magnetic field, in our DFT code (8 atoms): 290 s on 16 vCPUs (AMD EPYC 9755).", "r²SCAN Fermi sheets at 0 K, with their orbits in a magnetic field, in our DFT code, 2 runs (8 atoms): 27 to 35 s each on 16 vCPUs (AMD EPYC).", "PBEsol Fermi sheets at 295 K, with their orbits in a magnetic field, in our DFT code (8 atoms): 118 s on 16 vCPUs (Intel Xeon).", "LAK Fermi sheets at 295 K, with their orbits in a magnetic field, in our DFT code (8 atoms): 368 s on 16 vCPUs (Intel Xeon).", "HSE06 Fermi sheets at 295 K, with their orbits in a magnetic field, in our DFT code (8 atoms): 121 s on 16 vCPUs (AMD EPYC).", "r²SCAN with spin–orbit coupling Fermi sheets at 295 K, with their orbits in a magnetic field, in our DFT code, in which at least one calculation stopped for want of memory: 88 s on 16 vCPUs (AMD EPYC).", "r²SCAN with spin–orbit coupling Fermi sheets at 295 K, with their orbits in a magnetic field, in our DFT code (8 atoms): 42 s on 16 vCPUs (AMD EPYC).", "r²SCAN with spin–orbit coupling Fermi sheets at 295 K, for the sum over their triangles, in our DFT code (8 atoms): 269 s on 16 vCPUs (AMD EPYC)."]}